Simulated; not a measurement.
{"formula": "Ge3Sb2O9", "space_group": "P6_3/m", "property": "point defect", "of": {"defect": "F on O's site", "site": ["O", "12i", 0.0976, 0.433, 0.0985]}, "method": {"name": "r²SCAN+rVV10 supercell at one k-point, searched from several starting structures in PBEsol, corrected for its size, and set against HSE06's band edges", "program": "VASP 6.6.1, with our DFT code for the band edges and the permittivity, and pydefect 0.10.1 for the correction"}, "notes": ["Charges from +1 to −1 were calculated, in a supercell of 84 atoms whose images lie 9.5 Å apart. There, at one mean-value k-point, away from Γ, VASP relaxed 13 defect structures with PBEsol, and then, with r²SCAN+rVV10, the best at each charge that the defect held. A relaxation stops, often at its first step in the second functional, once it is predicted to gain under 4 meV more in the first or 8 meV in the second, and that gain is counted. One that runs out of steps may have up to 50 meV left. The size correction (after Kumagai and Oba) uses a static permittivity of 6.8 to 9.0 by axis. Of two sites it is on the one that is lowest at a charge of +1, by 0.99 eV in PBEsol. Its other charges were started only there, and on another site its levels may differ.", "The remaining notes are on the crystal's structure and ground state.", "The gap in r²SCAN+rVV10 is typically 20 to 30% too narrow, by our tests."], "caution": "Some of these results are doubtful; see the notes after them.", "values": {"stable_charges": null, "transition_levels": null, "formation_energy_with_fermi_level_at_valence_band_top_eV": null, "formation_energy_with_fermi_level_in_mid_gap_eV": null}, "structure": {"cell": {"a": 7.061, "c": 9.54}, "sites": [["Ge", "6h", 0.0815, 0.29, 0.25], ["Sb", "4f", "1/3", "2/3", 0.5184], ["O", "6h", 0.2649, 0.1917, 0.25], ["O", "12i", 0.0976, 0.433, 0.0985]], "relaxed_in": "r²SCAN+rVV10", "starting_structure": "a measured one from the Crystallography Open Database"}, "ground_state": {"method": "r²SCAN+rVV10", "program": "our DFT code", "energy_above_hull_meV_per_atom": 54, "magnetic_order": "none"}, "notes_on_the_results": {"notes": ["The band edges are HSE06's, by our DFT code, 4.5 eV apart. Aligned by the mean electrostatic potential, HSE06's valence-band top lies 0.50 eV below r²SCAN+rVV10's, and its conduction-band bottom 0.37 eV above r²SCAN+rVV10's, whose gap is 3.60 eV with the supercell's settings. These values leave out spin–orbit coupling, which narrows the ground state's gap by 0.02 eV. Unless it is said below, a deep level stays put while those edges move, so its depth changes by that edge's shift.", "The defect's levels aren't settled, since at a charge of 0 the whole cell rearranged. Started from the same rearrangement, the perfect supercell gains nothing that matters in PBEsol, so the rearrangement is the defect's own, and reaches too far for this cell.", "The study goes on without counting those runs of the defect, so none of the numbers below is settled. As the Fermi level rises through the gap, the defect's charge goes from +1 to −1. (+1/−1) lies 2.39 eV above the valence-band top and 2.09 eV below the conduction-band bottom. It takes more than one electron at once (negative U), and there the charge 0 lies 1.05 eV higher. A missing state could only deepen the donor level.", "At a charge of +1, it has 1 Ge at 1.78 Å, where O had 1 Ge at 1.73 Å and 1 Sb at 2.00 Å (of which 1 Sb is now 2.51 Å away), and lies 0.3 Å off the site. At a charge of −1, it has 1 Ge at 1.90 Å, where O had 1 Ge at 1.73 Å and 1 Sb at 2.00 Å (of which 1 Ge is now 3.03 Å away and 1 Sb is now 3.13 Å away), and lies 2.4 Å off the site, and one O atom has moved 1.1 Å off its site.", "Formation energy, not settled: 0.85 eV with the Fermi level in mid-gap (−1.39 eV at the valence-band top and −1.08 eV at the conduction-band bottom), under the conditions of growth that favour the defect most, with chemical potentials, counted from the elements at 0 K, of −3.42 eV for F and −2.42 eV for O, in equilibrium with elemental Sb, solid Sb₂O₃ from the Materials Project and solid SbOF from the Materials Project. Where the energy is below zero, the defect would form until it had moved the Fermi level. These energies put the crystal 54 meV per atom above its competing phases of other formulas, so it is taken as level with them, which narrows the chemical potentials' range or fixes them.", "At a charge of 0 at least one starting structure didn't settle, or rearranged the whole cell, and is left out.", "These further numbers aren't settled. Another state at a charge of 0 isn't counted, since the whole cell rearranged. If it is counted, then by r²SCAN+rVV10's own states, at +1, 0 and −1, the uncounted state at a charge of 0 misses being stable by 0.78 eV.", "At a charge of −1 it has moved so far that it is really an interstitial beside a vacancy. Only the nearest neighbours are listed, so longer bonds may be left out."], "on_the_method": {"known_error": "Twenty donors' levels were 0.15 eV from measured ones on average, but the seven deeper than 0.1 eV were 0.4 off and the worst 1.4; formation energies were 0.5 eV off for Schottky and Frenkel pairs, nearly all in halides, and a like calculation of neutral oxygen vacancies was 0.8 eV off."}}, "run_times": {"this_property": ["Our DFT code, r²SCAN single point (28 atoms, 48 k-points): 13 s on 4 vCPUs (AMD EPYC).", "Our DFT code, r²SCAN single point (28 atoms, 108 k-points): 10 s on 16 vCPUs (AMD EPYC).", "Our DFT code, r²SCAN single point with band energies, 3 runs (28 atoms, 48 k-points): from 8 s (bands at 14 k-points) to 14 s (bands at 39 k-points) on 16 vCPUs (AMD EPYC), summing to 31 s.", "Our DFT code, HSE06 single point with band energies (28 atoms, 18 k-points, bands at 1 k-point): 85 s on 16 vCPUs (Intel Xeon).", "Our DFT code, r²SCAN single point with band energies (28 atoms, 48 k-points, bands at 4 k-points): 11 s on 4 vCPUs (AMD EPYC).", "Our DFT code, r²SCAN DFPT Γ-point phonons, permittivity and Born charges with their ground state (28 atoms, 48 k-points, further k-points of its own for the field's response): 7 s on one H100 GPU.", "pydefect, finite-size charge corrections, 12 runs: 2 to 3 s each on 4 vCPUs, summing to 27 s.", "Its runs, timed or not, include those on the perfect crystal, and any on an element, but not those behind its hull of competing phases."]}}